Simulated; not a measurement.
{"material": "amorphous Hf₅₄Si₃₆Al₁₀ oxide", "nominal_atomic_percent": {"Al": 3.39, "Hf": 18.31, "O": 66.1, "Si": 12.2}, "how_its_cells_were_made": "The learned potential PET-MAD-S 1.6 cooled 6 melts of about 100 atoms (starting temperature 4100 to 4500 K) at 91 to 99 K/ps, with its pressure corrected to DFT's, to 45% of their starting temperature, and then to 300 K in a few ps. VASP, in r²SCAN+rVV10 without spin, then relaxed each glass's atoms and volume at 0 K. Springs kept the hot anions from pairing. So fast a quench leaves more disorder than a real glass has, and the composition may really crystallise or unmix.", "cell": "Number 2 of 6. One cell's values scatter about the glass's.", "atoms_in_the_cell": {"Al": 2, "Hf": 19, "O": 67, "Si": 13}, "structure": {"method": "A learned potential's quench, last relaxed in r²SCAN+rVV10 by our DFT code.", "cubic_cell_side_angstrom": 10.827, "positions_angstrom": {"Al": [[9.06, 4.84, 6.11], [3.01, 7.14, 4.54]], "Hf": [[9.99, 9.18, 7.82], [4.2, 9.33, 9.36], [3.55, 3.93, 6.72], [4.1, 7.31, 1.78], [0.61, 3.34, 8.19], [6.62, 6.86, 7.57], [3.96, 1.84, 9.29], [6.73, 3.46, 6.77], [2.11, 0.56, 6.75], [7.33, 8.36, 2.25], [1.62, 9.91, 3.11], [7.28, 0.92, 8.79], [10.12, 2.64, 2.36], [2.17, 2.2, 3.62], [8.71, 3.65, 10.12], [1.22, 4.96, 0.92], [1.83, 6.53, 8.95], [10.34, 7.2, 3.51], [0.89, 8.82, 0.11]], "O": [[8.67, 9.05, 3.55], [6.7, 1.24, 6.74], [0.03, 2.48, 4.28], [6.52, 7.31, 5.68], [4.57, 3.72, 9.97], [9.37, 5.56, 9.68], [4.89, 2.69, 7.58], [5.39, 8.31, 8.23], [10.27, 3.57, 0.62], [0.36, 1.79, 6.71], [8.08, 7.25, 0.3], [9.05, 8.91, 6.12], [8.88, 2.93, 6.08], [5.25, 5.15, 7.68], [9.95, 2.58, 9.01], [7.33, 2.95, 8.64], [0.2, 5.91, 2.34], [1.39, 6.68, 4.92], [2.56, 3.12, 5.3], [1.41, 3.48, 2.31], [3.04, 5.81, 1.23], [5.66, 8.37, 3.37], [0.92, 0.95, 2.11], [7.63, 4.79, 5.05], [9.95, 6.23, 5.34], [9.41, 0.47, 5.08], [8.73, 1.24, 2.25], [6.26, 4.7, 3.0], [0.27, 8.64, 2.02], [5.45, 0.35, 9.49], [4.43, 8.57, 0.35], [2.82, 8.24, 3.14], [7.83, 1.56, 10.7], [4.06, 0.51, 6.1], [1.37, 4.57, 9.61], [7.85, 5.12, 7.4], [2.18, 5.47, 7.03], [7.28, 10.06, 1.26], [6.05, 6.74, 1.5], [3.7, 6.2, 9.37], [0.45, 10.8, 10.46], [2.58, 1.72, 10.81], [6.13, 9.87, 5.46], [10.05, 8.39, 9.81], [8.74, 10.59, 8.4], [8.88, 3.97, 3.0], [6.02, 1.49, 1.75], [10.72, 4.66, 6.85], [8.27, 7.62, 8.42], [5.12, 4.08, 5.36], [2.29, 8.49, 9.39], [2.47, 2.5, 7.93], [0.17, 9.14, 4.41], [7.5, 4.56, 0.68], [0.39, 7.19, 7.52], [4.23, 3.16, 3.08], [6.22, 5.97, 9.78], [5.82, 1.42, 4.34], [1.75, 0.39, 4.67], [8.31, 6.54, 3.05], [0.92, 6.78, 10.74], [3.99, 5.85, 3.78], [0.81, 10.0, 7.2], [3.11, 0.09, 8.55], [3.59, 0.8, 2.9], [4.04, 8.11, 5.52], [2.32, 10.04, 1.08]], "Si": [[0.61, 6.11, 6.28], [7.48, 0.85, 1.31], [10.03, 1.9, 5.56], [4.98, 1.63, 2.96], [6.96, 6.0, 0.41], [1.57, 0.63, 0.58], [9.03, 7.12, 9.75], [7.78, 5.01, 3.47], [4.89, 4.5, 3.81], [4.86, 5.13, 9.31], [5.6, 0.55, 5.71], [9.5, 9.71, 4.82], [5.55, 8.43, 5.04]]}}, "density": {"method": "The volume that VASP's r²SCAN+rVV10 gave after the learned potential's quench.", "known_error": "It was 4% from the measured density (root mean square) in 45 oxide glasses and dense films.", "g_per_cm3": 6.39}, "thermal_conductivity": {"method": "Calculated by the harmonic theory of Allen and Feldman, in r²SCAN+rVV10 without spin, by our plane-wave PAW DFT code. That relaxed the cell's atoms again at its volume, to 0.003 eV/Å, and found its force constants by perturbation theory, at 500 eV and Γ. They were interpolated to 4×4×4 wavevectors, with the long-ranged forces of the Born charges. A mode's diffusivity sums its couplings to the others by the heat flux, and we gave that sum's delta function a Gaussian's standard deviation of 1.3 meV, which is four spacings of the lower half of the modes. The modes have Bose–Einstein statistics, and the structure is frozen at every temperature. Anharmonicity, the long free paths of sound waves, any electrons' heat and a film's interfaces are left out.", "known_error": "It usually reads low, and it failed its check on films. For about 55 bulk oxide glasses at room temperature, it gave a median 0.8 of the measured value, and 0.65 to 1.1 for eight in ten. About a quarter of those were measured as diffusivities, which we multiplied by our own heat capacities. For 19 oxide and nitride films the median was 0.8 too, but that range was 0.5 to 1.6, and it predicted the changes between one laboratory's films no better than assuming none. In–Zn and In–Ga–Zn oxides read 0.45 to 0.75, and no oxide of Hf or Zr could be checked. Other temperatures are nearly unchecked, and the cold values can be much lower still, as Si₃N₄'s was at 100 K.", "at_300_k_w_per_m_k": 0.691, "along_x_y_and_z_at_300_k_w_per_m_k": [0.681, 0.7, 0.692], "by_temperature_w_per_m_k": {"100 K": 0.339, "150 K": 0.469, "200 K": 0.565, "250 K": 0.637, "300 K": 0.691, "400 K": 0.764, "500 K": 0.808, "600 K": 0.837}}, "dielectric_response": {"method": "Perturbation theory in r²SCAN+rVV10 by our DFT code, on a shifted 2×2×2 mesh, with the ions' part from the harmonic modes at Γ. One soft mode can dominate that part in a cell.", "known_error": "These weren't themselves checked against measurements. In 356 oxide cells both constants were a median 2% above those of a method in VASP, whose static constant erred by about 25% against measured oxides. That one was 1.6 to 1.8 times too high for five of nine films with much La or Zr, and only 0.4 to 0.6 of the four highest measured constants, those of Nb₂O₅, SrTa₂O₆, LaLuO₃ and a bismuth borate.", "electronic_dielectric_constant": 3.45, "static_dielectric_constant": 11.0, "mean_born_charges_e": {"Al": 2.85, "Hf": 4.82, "O": -2.13, "Si": 3.51}}, "run_times": ["r²SCAN+rVV10 relaxation, perturbation theory with a field and Allen–Feldman sums in our DFT code (101 atoms): 760 s on 16 vCPUs (AMD EPYC)."]}